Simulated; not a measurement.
{"formula": "La6Ir2TeSe3", "space_group": "C2/m", "property": "plasma frequency and Fermi velocity", "method": {"name": "r²SCAN+rVV10", "program": "The DFT code and BoltzTraP2 26.3.1", "known_error": "In our tests on 28 metals, its plasma frequencies missed the measured ones by 13% in the median and were mostly too high, most of all in the magnets Fe and FeSn, at 1.7 and 2.6 times the measured."}, "notes": ["BoltzTraP2 interpolated the bands from 457 irreducible k-points. The sums over the Fermi surface are at 300 K, without spin–orbit coupling. The plasma frequency is Drude's, unscreened. All electrons are taken to have one mean free path λ, which isn't calculated. Correlations that make electrons heavier are left out."], "structure": {"cell": {"a": 18.914, "b": 4.253, "c": 8.954, "beta": 104.97}, "sites": [["La", "4i", 0.1751, 0, 0.5732], ["La", "4i", 0.1755, 0, 0.1149], ["La", "4i", 0.485, 0, 0.7289], ["Ir", "4i", 0.3311, 0, 0.6643], ["Te", "2a", 0, 0, 0], ["Se", "2c", 0, 0, 0.5], ["Se", "4i", 0.3422, 0, 0.1606]], "relaxed_in": "r²SCAN+rVV10", "starting_structure": "a calculated one from the Alexandria database"}, "values": {"plasma_frequency_eV": 1.93, "rms_fermi_velocity_1e5_m_per_s": 2.9, "resistivity_times_mean_free_path_1e-16_ohm_m2": 43.1, "lowest_plasma_frequency_eV": 1.22, "highest_plasma_frequency_eV": 2.29, "resistivity_times_mean_free_path_along_best_axis_1e-16_ohm_m2": 30.2, "resistivity_times_mean_free_path_along_worst_axis_1e-16_ohm_m2": 79.0}, "ground_state": {"method": "r²SCAN+rVV10", "program": "dft", "energy_above_hull_meV_per_atom": 22, "magnetic_order": "none"}, "notes_on_the_results": {"notes": ["The plasma frequency is 2.29 eV along b, 2.10 at 2° from c and 1.22 at 2° from the normal to the bc plane, with a root mean square of 1.93. On their own k-mesh, these sums have 0.49 states per eV and atom at the Fermi level.", "The resistivity times λ is 30.2 × 10⁻¹⁶ Ω m² along b, 41.8 along c and 79.0 normal to the bc plane, with a harmonic mean of 43.1."]}, "run_times": {"this_property": ["r²SCAN+rVV10 single point with band energies, 5 runs (12 atoms, 135 k-points): from 20 s (bands at 69 k-points) to 44 s (bands at 457 k-points) on 16 vCPUs (AMD EPYC), summing to 2.5 min.", "BoltzTraP2, band interpolation and Boltzmann transport, 3 runs (12 atoms, 5 bands): from 3 s (69 irreducible k-points) to 4 s (457 irreducible k-points) on 4 vCPUs (AMD EPYC), summing to 10 s.", "Together these used 40 vCPU-minutes."]}}